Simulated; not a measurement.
{"formula": "Nd3Ga3Ge2O10S3", "space_group": "P-62c", "property": "relaxed structure and ground state", "method": {"name": "vdW-DF-cx", "program": "VASP 6.6.1", "in_general": "The crystal is relaxed with density functional theory in VASP, a plane-wave PAW code, using vdW-DF-cx, a nonlocal van der Waals functional, with spin. DFT starts from a learned potential's guess (PET-MAD or PET-OMat) where that lies near the starting structure, and from the starting structure too where the guess goes far. A few collinear magnetic orders are tried wherever a moment survives, and the relaxation keeps the starting symmetry unless such an order lowers it. All this is at 0 K, for perfectly ordered crystals, without zero-point energy, spin–orbit coupling or a Hubbard U. VASP gives the energies, forces and stresses, and our own optimiser moves the atoms and the cell, with the stress corrected for the finite cutoff.", "caveats": ["Holding 4f in the core can leave false steps in formation energy against La and Lu, which keep it in the valence. We haven't measured them in vdW-DF-cx. A frozen 4f shell overstates the lanthanides' contraction. In our r²SCAN tests against measured cells, insulators' volumes were typically 2% too large with Pr or Nd and 1 to 2% too small with Dy to Tm, against 0.5% too large with Y, La or Lu.", "The starting structure is from Yan et al., Dalton Transactions, 2025, doi:10.1039/d5dt01100k, with one misprinted coordinate corrected.", "Our PAW files hold the 4f electrons of Nd in the core, as those of a trivalent ion, so its 4f moments and levels are left out unless a method treats that shell by name."]}, "notes": ["Nd is calculated as trivalent, with its 4f electrons held in the core, so their moment and levels are left out.", "Holding 4f in the core can leave false steps in formation energy against La and Lu, which keep it in the valence. We haven't measured them in vdW-DF-cx. A frozen 4f shell overstates the lanthanides' contraction. In our r²SCAN tests against measured cells, insulators' volumes were typically 2% too large with Pr or Nd and 1 to 2% too small with Dy to Tm, against 0.5% too large with Y, La or Lu."], "structure": {"cell": {"a": 10.029, "c": 7.328}, "sites": [["Nd", "6h", 0.034, 0.3861, 0.25], ["Ga", "6g", 0.8074, 0, 0], ["Ge", "4f", "1/3", "2/3", 0.0033], ["O", "2c", "1/3", "2/3", 0.25], ["O", "6g", 0.1797, 0, 0], ["O", "12i", 0.1583, 0.5007, 0.539], ["S", "6h", 0.0213, 0.6874, 0.25]], "relaxed_in": "vdW-DF-cx", "starting_structure": "a measured one, from a paper's table", "before_relaxation": {"space_group": "P-62c", "cell": {"a": 10.068, "c": 7.38}, "sites": [["Nd", "6h", 0.0252, 0.3821, 0.25], ["Ga", "6g", 0.8088, 0, 0], ["Ge", "4f", "1/3", "2/3", 0.0101], ["O", "2c", "1/3", "2/3", 0.25], ["O", "6g", 0.1778, 0, 0], ["O", "12i", 0.1594, 0.5029, 0.5357], ["S", "6h", 0.0183, 0.6896, 0.25]]}}, "values": {"volume_Å3_per_atom": 15.2, "density_g_per_cm3": 5.43, "formation_energy_eV_per_atom": -2.216, "band_gap_eV": 3.1, "magnetic_order_without_4f_moments": "none"}, "notes_on_the_results": {"notes": ["Relaxed Nd₃Ga₃Ge₂O₁₀S₃: space group P-62c, 42 atoms in the primitive cell, 15.20 Å³ per atom, 5.43 g/cm³", "Neighbours: Nd has 7 O at 2.34 to 2.91 Å and 2 S at 3.09 Å [1 more S at 3.90 Å]. Ga has 2 O at 1.87 Å (113° apart) and 2 S at 2.26 Å [GaO₂S₂ tetrahedron, angles 105 to 113°]. Ge has 4 O (3 at 1.74 and 1 at 1.81 Å) [GeO₄, with angles of 100 and 117°]. O1 has 2 Ge at 1.81 Å (180° apart) and 3 Nd at 2.91 Å. O2 has 2 Ga at 1.87 Å (127° apart) and 2 Nd at 2.66 Å. O3 has 1 Ge at 1.74 Å and 2 Nd at 2.34 and 2.43 Å. S has 2 Ga at 2.26 Å (108° apart) and 2 Nd at 3.09 Å. The shortest Ga–Ga distance is 3.35 Å, Nd–Ge 3.43 Å, Nd–Ga 3.57 Å, Ge–Ge 3.62 Å and Nd–Nd 3.71 Å.", "Formation energy: −2.216 eV per atom, from double hcp Nd (space group P6_3/mmc), α-Ga (space group Cmce), Ge (space group Fd-3m), O₂ molecules and orthorhombic S₈ (space group Fddd).", "Magnetism: no moments survive from a start with parallel spins. Nd's 4f moment is left out, since its 4f electrons are held in the core.", "Band gap (vdW-DF-cx): 3.10 eV. Whether it is direct is left open, since the calculated cell is nearly 2 copies of a smaller one, whose bands it folds together."]}, "run_times": {"this_calculation": ["The learned potential PET-OMat, first guess at the structure, which DFT may not use (42 atoms): 10 s on 4 vCPUs (Intel Xeon).", "VASP, vdW-DF-cx single point, 2 runs (42 atoms): 2.5 min (12 k-points, spin-polarised, light settings) and 5.8 min (36 k-points) on 32 vCPUs (AMD EPYC).", "The learned potential PET-OMat, finite-difference Hessian to precondition DFT's relaxation (42 atoms): 14 s on 4 vCPUs (AMD EPYC).", "VASP, vdW-DF-cx relaxation (42 atoms, 12 k-points, 3 steps): 7.5 min on 32 vCPUs (AMD EPYC).", "VASP, vdW-DF-cx single point with band energies (42 atoms, 36 k-points, bands at 36 k-points): 12 min on 32 vCPUs (Intel Xeon).", "Together these used 15 vCPU-hours."]}}